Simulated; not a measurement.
{"title": "AsH₂* → AsH* + H*, at neighbouring atoms of two dimers in one row (Ge–AsH₂ and Ge–H) on Ge(001)-2×1", "sort": "decomposition of an adsorbed fragment", "process": "epitaxy on Ge from the vapour, or its doping, pretreatment or contamination", "equation": "AsH₂* → AsH* + H*", "surface": "Ge(001)-2×1: rows of dimers, eight to a cell. It is clean but for the reacting site. The site is neighbouring atoms of two dimers in one row (Ge and Ge), of which the first bears AsH₂ and the second H. In the equation, * marks a group on the surface.", "series": [{"series": "decomposition of an adsorbed fragment, as the site changes (reaction: AsH₂* → AsH* + H*; crystal: Ge; face: (001)-2×1; cover of the other sites: none; other atom's group: H)", "what_changes": "the site", "here": "at neighbouring atoms of two dimers in one row (Ge–AsH₂ and Ge–H)"}, {"series": "decomposition of an adsorbed fragment, as the reaction changes (crystal: Ge; face: (001)-2×1; cover of the other sites: none; site: neighbouring atoms of two dimers in one row; other atom's group: H)", "what_changes": "the reaction", "here": "AsH₂* → AsH* + H*, at neighbouring atoms of two dimers in one row (Ge–AsH₂ and Ge–H)"}, {"series": "decomposition of an adsorbed fragment, as the crystal changes (reaction: AsH₂* → AsH* + H*; face: (001)-2×1; cover of the other sites: none; site: neighbouring atoms of two dimers in one row; other atom's group: H)", "what_changes": "the crystal", "here": "Ge, at neighbouring atoms of two dimers in one row (Ge–AsH₂ and Ge–H)"}], "method": {"slab": "The slab has 7 atomic layers, and was built at the bulk's r²SCAN+rVV10 lattice constants. Its lowest two layers are held, as is the underside's ending of H. The top's reconstruction and cover were chosen, and weren't tested against others. For this record DFT relaxed all but the 64 held atoms of the slab's 148 (Ge₁₁₂AsH₃₅), in a periodic cell of 16.00 by 16.00 Å at 90° (2.56 nm²) that is 25 Å high.", "dft": "Plane-wave PAW DFT in our DFT code, with a cutoff of 510 eV (around which the plane waves fade out), the single k-point (0.25, 0.25), Gaussian smearing of 0.02 eV and a dipole correction. Structures were converged on r²SCAN+rVV10's own forces, to 0.03 eV/Å unless a doubt says otherwise, by our optimiser, in which a learned potential only chooses the next point. Each energy is then a single point with a search for lower electronic states, magnetic ones included. The values in HSE06-D3(BJ), rev-vdW-DF2 and RPBE are such single points on r²SCAN+rVV10's structures, and not those methods' own minima or saddles. RPBE has no dispersion term, so can put a state that dispersion binds, as it does a large adsorbed molecule, far too high.", "search": "Paths were searched with the potential PET-MAD (PET-MAD-S 1.6, learned from r²SCAN without spin), with D3(BJ) added. From 7 choices of reacting atoms it relaxed 95 poses with the bonds half made, tried to climb from 11 of them to saddles, and drove the bonds from 10 other starts, and found 7 paths, repeats included. The choices were of these sorts: the group's H moves to a surface Ge atom that is bonded to its site, and its As atom bonds to a surface Ge atom that is bonded to its site; the group's H moves to a surface Ge atom that is bonded to its site, and its As atom bonds to a surface Ge atom that is two bonds from its site; the group's H moves to a surface Ge atom that is two bonds from its site, and its As atom bonds to a surface Ge atom that is bonded to its site; the group's H moves to a surface Ge atom that is three or more bonds from its site, and its As atom bonds to a surface Ge atom that is bonded to its site; the group's H moves to a surface Ge atom that is three or more bonds from its site, and its As atom bonds to a surface Ge atom that is two bonds from its site. 2 of the lowest paths were then tried in DFT. The record gives one that runs downhill from the gas if there is one, and otherwise the lowest, preferring those without side reactions. Each saddle has a negative curvature in DFT, and was followed down on both sides. A lower path, or another reaction altogether, may exist.", "zero_point_terms": "They are harmonic, from the vibrations of 9 atoms at and around the reacting bonds, with all the others held. Each is for r²SCAN+rVV10's own states, and needn't suit a method whose value is between others.", "warnings": "The optimiser's points go through the program's interface for dynamics, which can warn of a trajectory's energy whenever the search jumps to an unrelated structure. A real change of electronic state at a given structure shows against its single point, and is then listed as a doubt."}, "known_errors": ["This sort of step missed our check against measurements. Against a barrier that we estimated from the measured lifetime of SiH₃ on Si(001) and an assumed prefactor, with zero-point terms added and the lowest of our mechanisms, r²SCAN+rVV10 was 0.34 eV too low (36% of its size). On the same structures the error was 0.34 eV (37%) in HSE06-D3(BJ), 0.53 eV (56%) in rev-vdW-DF2, 0.40 eV (43%) in RPBE.", "In 94 random steps of this kind, a second search with two to four times the tries found a path more than 0.1 eV lower, or one with no barrier, in 6, where barriers averaged 1.0 eV. Six slower ones hadn't ended, and neither search can find a mechanism that wasn't among its routes.", "On our structures, mostly of non-metals, VASP's single points repeated 133 of r²SCAN+rVV10's barriers to 0.008 eV on average (1% of their mean size), and 159 reaction energies to 0.012 eV (1%). A finer k-mesh moved such values by under 0.01 eV on average (under 1%), and by 0.17 eV at most.", "Energies are electronic ones, extrapolated to no smearing, with no zero-point, thermal or entropy terms and no spin–orbit coupling. They hold for this slab and coverage, and the slab's size wasn't varied for this case."], "reacting_bonds": {"site_and_mechanism": "the group's H moves to a surface Ge atom that is bonded to its site, and its As atom bonds to a surface Ge atom that is bonded to its site", "bonds_to_form": ["H148–Ge12", "As146–Ge12"], "bonds_to_break": ["As146–H148"], "bonds_free_to_break_or_stay": ["Ge11–Ge12"]}, "outcome": "One saddle was found on the path.", "values": [{"quantity": "barrier", "definition": "The energy of the saddle less that of the surface before the step. The path itself starts 0.12 eV above the latter, and no barrier between those two was calculated.", "eV": {"r²SCAN+rVV10": 0.53, "HSE06-D3(BJ)": 0.63, "rev-vdW-DF2": 0.49, "RPBE": 0.58}, "agreement": "The slab's 3 methods with dispersion span 0.14 eV, or 26% of r²SCAN+rVV10's value.", "zero_point_term_to_add_eV": {"r²SCAN+rVV10": -0.06}}, {"quantity": "reverse barrier", "definition": "The energy of the saddle less that of the path's end.", "eV": {"r²SCAN+rVV10": 0.74, "HSE06-D3(BJ)": 0.82, "rev-vdW-DF2": 0.66, "RPBE": 0.62}, "agreement": "The slab's 3 methods with dispersion span 0.16 eV, or 22% of r²SCAN+rVV10's value.", "zero_point_term_to_add_eV": {"r²SCAN+rVV10": -0.06}}, {"quantity": "reaction energy", "definition": "The energy of the path's end less that of the surface before the step. It's negative where the step releases energy. The product is the minimum in which this path ends, and may not be the lowest.", "eV": {"r²SCAN+rVV10": -0.22, "HSE06-D3(BJ)": -0.2, "rev-vdW-DF2": -0.16, "RPBE": -0.04}, "agreement": "The slab's 3 methods with dispersion agree on the sign, and span 0.06 eV, or 27% of r²SCAN+rVV10's value. RPBE, without dispersion, has the same sign as r²SCAN+rVV10.", "zero_point_term_to_add_eV": {"r²SCAN+rVV10": 0.0}}, {"quantity": "reaction energy to the lowest product found", "definition": "The same equation's energy, to the lowest product of a separate search over sites and conformers, which a learned potential proposed and DFT relaxed. No path to that product was calculated. This case's series take this value. Its route or site, before it relaxed: the group's H moves to a surface Ge atom that is three or more bonds from its site, and its As atom bonds to a surface Ge atom that is bonded to its site. In it Ge12 is bonded to Ge24, Ge28, As146 and Ge11; Ge16 is bonded to H148, Ge28, Ge32 and Ge15; As146 is bonded to H147, Ge12 and Ge11; H148 is bonded to Ge16.", "eV": {"r²SCAN+rVV10": -0.73, "HSE06-D3(BJ)": -0.65, "rev-vdW-DF2": -0.41, "RPBE": -0.37}, "agreement": "The slab's 3 methods with dispersion agree on the sign, and span 0.32 eV, or 44% of r²SCAN+rVV10's value. RPBE, without dispersion, has the same sign as r²SCAN+rVV10."}], "rate_constants": {"about": "log₁₀ of rates in s⁻¹ over one saddle at one site, by harmonic transition-state theory. Each takes its method's energies, and r²SCAN+rVV10's quantum vibrations of the atoms that the zero-point terms cover, with those under 50 cm⁻¹ raised to that. The spread is that of the methods with dispersion. It isn't the whole error, since tunnelling, other paths, anharmonic motion and the other atoms' entropy are left out. None is given where a barrier is too low for the theory, or from a molecule that the method binds by under 3kT. They haven't been checked against measurements, and aren't rates of growth or etching.", "tables": [{"of": "From the surface before the step over the saddle.", "rates": [{"celsius": 300, "log10_per_second": {"r²SCAN+rVV10": 8.1, "HSE06-D3(BJ)": 7.3, "rev-vdW-DF2": 8.4, "RPBE": 7.7}, "spread_in_decades": 1.1}, {"celsius": 400, "log10_per_second": {"r²SCAN+rVV10": 8.7, "HSE06-D3(BJ)": 8.0, "rev-vdW-DF2": 9.0, "RPBE": 8.4}, "spread_in_decades": 1.0}, {"celsius": 500, "log10_per_second": {"r²SCAN+rVV10": 9.2, "HSE06-D3(BJ)": 8.6, "rev-vdW-DF2": 9.4, "RPBE": 8.9}, "spread_in_decades": 0.8}]}, {"of": "Backwards from the path's end over the saddle.", "rates": [{"celsius": 300, "log10_per_second": {"r²SCAN+rVV10": 7.0, "HSE06-D3(BJ)": 6.3, "rev-vdW-DF2": 7.8, "RPBE": 8.1}, "spread_in_decades": 1.5}, {"celsius": 400, "log10_per_second": {"r²SCAN+rVV10": 7.9, "HSE06-D3(BJ)": 7.3, "rev-vdW-DF2": 8.6, "RPBE": 8.8}, "spread_in_decades": 1.3}, {"celsius": 500, "log10_per_second": {"r²SCAN+rVV10": 8.6, "HSE06-D3(BJ)": 8.1, "rev-vdW-DF2": 9.2, "RPBE": 9.4}, "spread_in_decades": 1.1}]}]}, "states": {"about": "All of these are r²SCAN+rVV10's, unless a key names another method. An atom's number is its place in the cell, and a bonded neighbour is any atom within about 1.3 times the sum of the covalent radii, which at a saddle can be a mere contact. Energies count from the surface before the step, with any arriving gas far away. An imaginary wavenumber is from DFT's curvature along a direction that the optimiser's model gave, so its size is a lower limit. Stiff vibrations are the harmonic ones above 1300 cm⁻¹, of the atoms around the reacting bonds alone. Bader's charges are left out where their basins were doubtful, and on a slab with covalent bonds between like atoms, where their signs can mislead. Löwdin's are on another scale, and are too positive by the electrons that their orbitals miss, as their mean shows. A slab's gap and edges are those of the whole thin slab at its k-points, surface states and underside included, so they aren't the material's own. Those points omit Γ, so they can overstate even the slab's gap, and serve only to compare states. The dipole is the whole cell's, and is positive where its positive end is on top.", "in_order": [{"state": "the surface before the step", "is": "a minimum", "energy_eV": 0.0, "lengths_Å": {"H148–Ge12": 4.24, "As146–Ge12": 4.08, "As146–H148": 1.52, "Ge11–Ge12": 2.59}, "stiff_vibrations_per_cm": [2128, 2158], "bonded_neighbours_Å": {"Ge11": "As146 2.45, Ge27 2.46, Ge23 2.47, Ge12 2.59", "Ge12": "Ge28 2.53, Ge24 2.53, Ge11 2.59", "As146": "H148 1.52, H147 1.52, Ge11 2.45", "H148": "As146 1.52"}, "loewdin_charges_e": {"Ge11": 0.06, "Ge12": -0.09, "As146": 0.02, "H148": 0.03, "mean of all atoms": 0.03}, "gap_eV": {"r²SCAN+rVV10": 0.73, "HSE06-D3(BJ)": 1.07}, "band_edges_from_the_vacuum_eV": {"r²SCAN+rVV10": {"highest_filled": -5.16, "lowest_empty": -4.43}, "HSE06-D3(BJ)": {"highest_filled": -5.26, "lowest_empty": -4.19}}, "dipole_e_Å": -0.13}, {"state": "the path's start", "is": "a minimum", "energy_eV": 0.12, "lengths_Å": {"H148–Ge12": 3.79, "As146–Ge12": 4.08, "As146–H148": 1.52, "Ge11–Ge12": 2.5}}, {"state": "the saddle", "is": "a saddle", "energy_eV": 0.53, "lengths_Å": {"H148–Ge12": 1.63, "As146–Ge12": 2.78, "As146–H148": 2.05, "Ge11–Ge12": 2.59}, "angles_deg": {"As146–H148–Ge12": 97, "Ge11–Ge12–H148": 100, "H148–As146–Ge12": 36, "Ge11–Ge12–As146": 53}, "imaginary_wavenumber_per_cm": 415, "stiff_vibrations_per_cm": [1619, 2124], "bonded_neighbours_Å": {"Ge11": "As146 2.40, Ge27 2.45, Ge23 2.47, Ge12 2.59", "Ge12": "H148 1.63, Ge24 2.46, Ge28 2.50, Ge11 2.59, As146 2.78", "As146": "H147 1.53, Ge11 2.40, Ge12 2.78", "H148": "Ge12 1.63"}, "loewdin_charges_e": {"Ge11": 0.06, "Ge12": 0.11, "As146": 0.18, "H148": 0.01, "mean of all atoms": 0.03}, "gap_eV": {"r²SCAN+rVV10": 0.69, "HSE06-D3(BJ)": 1.03}, "dipole_e_Å": 0.03}, {"state": "the path's end", "is": "a minimum", "energy_eV": -0.22, "lengths_Å": {"H148–Ge12": 1.55, "As146–Ge12": 2.48, "As146–H148": 3.18, "Ge11–Ge12": 3.52}, "stiff_vibrations_per_cm": [2009, 2111], "bonded_neighbours_Å": {"Ge11": "As146 2.39, Ge27 2.41, Ge23 2.42", "Ge12": "H148 1.55, Ge24 2.45, Ge28 2.46, As146 2.48", "As146": "H147 1.53, Ge11 2.39, Ge12 2.48", "H148": "Ge12 1.55"}, "loewdin_charges_e": {"Ge11": 0.24, "Ge12": 0.15, "As146": 0.02, "H148": -0.03, "mean of all atoms": 0.03}, "gap_eV": {"r²SCAN+rVV10": 0.65, "HSE06-D3(BJ)": 0.99}, "dipole_e_Å": -0.12}]}, "structures": {"about": "Positions in Å of the reacting groups and the atoms that hold them, with the vacuum along +z. The slab is periodic in its plane, so two bonded atoms may be printed a cell apart. The minima and saddles are r²SCAN+rVV10's.", "the path's start": "Ge11 8.65 7.99 15.26; Ge12 11.11 8.11 14.87; Ge23 8.09 5.89 14.11; Ge24 11.94 5.99 14.04; Ge27 8.07 10.07 14.10; Ge28 11.94 10.27 14.12; As146 8.13 7.98 17.65; H147 9.19 6.93 17.94; H148 9.11 9.11 17.93", "the saddle": "Ge11 8.68 7.98 15.14; Ge12 11.27 8.06 15.04; Ge23 8.14 5.81 14.09; Ge24 11.90 5.90 14.03; Ge27 8.13 10.12 14.07; Ge28 11.86 10.29 14.08; As146 9.68 8.08 17.32; H147 9.78 6.55 17.38; H148 11.62 8.06 16.64", "the path's end": "Ge11 8.42 7.97 15.08; Ge12 11.93 8.06 15.38; Ge23 8.04 5.80 14.09; Ge24 11.97 6.00 14.06; Ge27 8.07 10.12 14.06; Ge28 11.93 10.18 14.12; As146 9.97 8.06 16.90; H147 9.97 6.54 17.04; H148 13.11 7.99 16.38"}, "run_times": ["relaxations with the learned potential PET-MAD and D3(BJ) (148 atoms): 62 s on 8 vCPUs (Intel Xeon).", "r²SCAN+rVV10 relaxation in our DFT code, with the learned potential PET-MAD choosing the steps, 11 runs (148 to 150 atoms): 138 to 1,140 s each on 16 vCPUs (AMD EPYC, Intel Xeon).", "r²SCAN+rVV10 single point in our DFT code, with a search for lower electronic states, 11 runs (148 atoms): 412 to 788 s each on 16 vCPUs (AMD EPYC, Intel Xeon).", "search for the step's paths with the learned potential PET-MAD and D3(BJ) (148 atoms): 3,128 s on 16 vCPUs (AMD EPYC).", "r²SCAN+rVV10 search for saddles and their ends in our DFT code, with the learned potential PET-MAD choosing the steps (148 atoms): 1,670 s on 16 vCPUs (AMD EPYC).", "rev-vdW-DF2 single point in our DFT code, with a search for lower electronic states, 2 runs (148 atoms): 451 to 569 s each on 16 vCPUs (Intel Xeon).", "RPBE single point in our DFT code, with a search for lower electronic states, 2 runs (148 atoms): 194 to 337 s each on 16 vCPUs (AMD EPYC, AMD EPYC 9755).", "HSE06-D3(BJ) single point in our DFT code, with a search for lower electronic states, 2 runs (148 atoms): 38 to 39 s each on one H100.", "rev-vdW-DF2 single points on 2 structures in our DFT code, with a search for lower electronic states (148 atoms): 436 s on 16 vCPUs (AMD EPYC).", "RPBE single points on 2 structures in our DFT code, with a search for lower electronic states (148 atoms): 500 s on 16 vCPUs (Intel Xeon).", "HSE06-D3(BJ) single points on 2 structures in our DFT code, with a search for lower electronic states (148 atoms): 77 s on one H100.", "r²SCAN+rVV10 force constants by finite differences in our DFT code, 3 runs (148 atoms): 1,886 to 2,810 s each on 16 vCPUs (AMD EPYC, AMD EPYC 9755, Intel Xeon 6975P-C).", "search for the lowest product with the learned potential PET-MAD and D3(BJ) (148 atoms): 449 s on 16 vCPUs (Intel Xeon)."]}